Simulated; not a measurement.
{"property": "segregation of a dopant, solute or vacancy to a planar fault", "host": "Ir", "host_structure": "fcc", "fault": "coherent twin boundary on (1 1 1)", "guest": "La on a site of Ir", "series": ["Guests on sites of Ir at the coherent twin boundary on (1 1 1) in fcc Ir"], "definition": "A segregation energy is that of the cell with the guest at a site, less that with it at the reference, 8.9 Å from the fault's middle. A negative one means that the fault binds the guest.", "method": "r²SCAN, with plane waves and PAW, in a fixed periodic cell of 192 sites, in which the faults lie 18 Å apart and the guest 9.4 Å from its images. The learned potential PET-MAD, which knows no charge, relaxed 15 starts, with the guest or its neighbours pushed off each site. r²SCAN relaxed every atom, from each ideal site, keeping each start's symmetry. The plane waves faded out smoothly about a cutoff of 570 eV, with Gaussian smearing of 0.2 eV, and energies are taken to zero width. It was relaxed on 4×4×1 k-points, and its energy is on 7×7×2. The DFT code's search for lower electronic states ran on each final structure, on the coarser mesh, and included magnetic ones. PBEsol and RPBE repeated the main sites as single points on r²SCAN's structures, at 330 and 330 eV. The structures were scaled by 0.996 for PBEsol and 1.011 for RPBE, which brings the pure host to that functional's own volume. There is no spin–orbit coupling, and no vibration or temperature. Neighbours are listed out to 3.32 Å, or to 1.22 times the nearest one's distance if that is more.", "known_errors": "No segregation energy has been checked directly. The changes that they imply in an intrinsic fault's energy missed their check against four measured alloys of Cu and Ag, with 5 to 10% of solute: all fell, as measured, but the median error was 75% (8 mJ/m²), and the three of Cu fell too far. Wider or longer cells, or denser k-meshes, moved the energies of ten substitutional solutes in nonmagnetic elemental metals by 0.005 eV (5%) on average, and at most by 0.02. Larger cells weren't tried in compounds. A search with three times the starts and no symmetry changed one of 13 cases drawn at random, none of them an interstitial, by over 0.01 eV. That was Ni in TiN, by 0.06, which can leave its site in several directions. A metal's expansion is an estimate, corrected by the finer mesh's stress and a guessed stiffness, and can differ by 0.05 Å from its relaxed structure's.", "doubts": ["Some of these results are doubtful; see the notes after them."], "segregation_energy_on_the_site_nearest_the_fault's_middle_eV": {"r2SCAN": -0.089, "PBEsol": -0.063, "RPBE": -0.069}, "agreement": "The methods agree on the sign. They span 0.026, or 35% of their mean size.", "lowest_site_near_the_fault": {"height_ang": -2.23, "segregation_energy_eV": {"r2SCAN": -0.226, "PBEsol": -0.189, "RPBE": -0.189}}, "sites": [{"height_ang": 0.0, "segregation_energy_eV": {"r2SCAN": -0.089, "PBEsol": -0.063, "RPBE": -0.069}, "r2SCAN": {"without_the_guest": {"stacking": "hexagonal", "neighbours_ang": "6 Ir at 2.719, 6 Ir at 2.727", "bader_charge_e": -0.02}, "neighbours_ang": "6 Ir at 2.809, 6 Ir at 2.824", "move_off_the_site_ang": 0.0, "bader_charge_e": 1.27, "segregation_on_the_coarser_mesh_eV": -0.119}}, {"height_ang": -2.23, "segregation_energy_eV": {"r2SCAN": -0.226, "PBEsol": -0.189, "RPBE": -0.189}, "r2SCAN": {"without_the_guest": {"stacking": "cubic", "neighbours_ang": "3 Ir at 2.710, 6 Ir at 2.719, 3 Ir at 2.727", "bader_charge_e": 0.01}, "neighbours_ang": "6 Ir at 2.796, 3 Ir at 2.817, 3 Ir at 2.859", "move_off_the_site_ang": 0.06, "bader_charge_e": 1.27, "segregation_on_the_coarser_mesh_eV": -0.217}}, {"height_ang": -4.44, "segregation_energy_eV": {"r2SCAN": 0.128}, "r2SCAN": {"without_the_guest": {"stacking": "cubic", "neighbours_ang": "3 Ir at 2.710, 9 Ir at 2.720", "bader_charge_e": 0.0}, "neighbours_ang": "6 Ir at 2.797, 3 Ir at 2.822, 3 Ir at 2.829", "move_off_the_site_ang": 0.02, "bader_charge_e": 1.27, "segregation_on_the_coarser_mesh_eV": 0.117}}, {"height_ang": -6.66, "segregation_energy_eV": {"r2SCAN": 0.038}, "r2SCAN": {"without_the_guest": {"stacking": "cubic", "neighbours_ang": "12 Ir at 2.720", "bader_charge_e": 0.0}, "neighbours_ang": "6 Ir at 2.797, 3 Ir at 2.828, 3 Ir at 2.833", "move_off_the_site_ang": 0.0, "bader_charge_e": 1.27, "segregation_on_the_coarser_mesh_eV": 0.045}}, {"height_ang": -8.88, "role": "the reference", "stands_at_eV": 0.0, "r2SCAN": {"without_the_guest": {"stacking": "cubic", "neighbours_ang": "12 Ir at 2.719", "bader_charge_e": 0.0}, "neighbours_ang": "6 Ir at 2.797, 6 Ir at 2.829", "move_off_the_site_ang": 0.0, "bader_charge_e": 1.27}}], "change_in_the_fault's_energy_for_each_percent_of_those_sites_mJ_per_m2": {"about": "It's an estimate for dilute guests spread at random, with no segregation. One part sums the energies on the 5 atomic planes of Ir nearest the fault, and is uncertain by about 4.8, from the reference alone. The other is from the fault's own stress, as each per cent changes the lattice by +0.295%, taken as alike along all axes.", "r2SCAN": -9.8, "its_parts": {"from_the_sites": -7.1, "from_the_lattice": -2.7}}, "relaxation_volume_at_the_reference_from_the_cell's_pressure_r2SCAN_ang3": 12.6, "clean_fault_r2SCAN": {"energy_mJ_per_m2": 203, "expansion_along_the_normal_ang": 0.0, "volume_for_each_site_ang3": 14.22}, "perfect_crystal_r2SCAN": {"space_group": "Fm-3m (225)", "unstrained_cell_to_which_the_indices_refer": {"a_ang": 3.845, "b_ang": 3.845, "c_ang": 3.845, "alpha": 90.0, "beta": 90.0, "gamma": 90.0}, "bulk_modulus_at_fixed_shape_and_sites_GPa": 377}, "structures_r2SCAN": {"about": "The atoms are those nearest the guest, in Å from it, with z along the fault's normal.", "cell_ang": [[8.157, -4.709, 0.0], [0.0, 9.419, 0.0], [0.0, 0.0, 35.528]], "at_a_height_of_0.0_ang": ["La 0.000 0.000 0.000", "Ir 1.412 2.429 0.000", "Ir 2.809 0.008 0.000", "Ir -1.398 -2.437 0.000", "Ir 1.398 -2.437 0.000", "Ir -2.809 0.008 0.000", "Ir -1.412 2.429 0.000", "Ir -1.404 0.810 -2.312", "Ir -1.404 0.810 2.312", "Ir 0.000 -1.621 -2.312", "Ir 0.000 -1.621 2.312", "Ir 1.404 0.810 -2.312", "Ir 1.404 0.810 2.312", "Ir -2.705 -1.562 -2.234", "Ir -2.705 -1.562 2.234", "Ir 2.705 -1.562 -2.234", "Ir 2.705 -1.562 2.234", "Ir 0.000 3.123 -2.234", "Ir 0.000 3.123 2.234", "Ir -4.076 -2.353 0.000", "Ir 0.000 4.707 0.000", "Ir 4.076 -2.353 0.000", "Ir -2.725 3.143 -2.256", "Ir -2.725 3.143 2.256", "Ir 1.360 -3.932 -2.256", "Ir 1.360 -3.932 2.256", "Ir -1.361 -0.786 -4.468", "Ir -1.361 -0.786 4.468", "Ir 0.000 1.572 -4.468", "Ir 0.000 1.572 4.468"], "at_the_reference": ["La 0.000 0.000 0.000", "Ir 1.399 2.423 0.000", "Ir 2.797 0.000 0.000", "Ir -1.399 -2.423 0.000", "Ir 1.399 -2.423 0.000", "Ir -2.797 0.000 0.000", "Ir -1.399 2.423 0.000", "Ir 1.406 0.812 -2.317", "Ir -1.406 -0.812 2.317", "Ir 1.406 -0.812 2.317", "Ir 0.000 -1.624 -2.317", "Ir 0.000 1.624 2.317", "Ir -1.406 0.812 -2.317", "Ir 2.707 1.563 2.223", "Ir -2.707 -1.563 -2.223", "Ir 0.000 -3.126 2.223", "Ir 2.707 -1.563 -2.223", "Ir -2.707 1.563 2.223", "Ir 0.000 3.126 -2.223", "Ir 4.078 2.355 0.000", "Ir 0.000 4.709 0.000", "Ir 4.078 -2.355 0.000", "Ir 2.725 -3.144 2.241", "Ir 1.361 -3.932 -2.241", "Ir -1.361 3.932 2.241", "Ir -2.725 3.144 -2.241", "Ir 1.363 0.787 4.475", "Ir -1.363 -0.787 -4.475", "Ir 0.000 -1.574 4.475", "Ir 1.363 -0.787 -4.475"]}, "notes_on_the_results": {"doubts": ["The two farthest sites differ by 0.038 eV, or 17% of the largest energy near the fault, so the reference is that uncertain."]}, "run_times": ["r²SCAN relaxation of the perfect crystal, in the DFT code (1 atoms): 14 s on 8 vCPUs (AMD EPYC).", "r²SCAN relaxation of a fault, with single points of it and of the perfect crystal, in the DFT code, in which at least one calculation stopped for want of memory (16 atoms): 831 s on 16 vCPUs (AMD EPYC).", "a search of a guest's sites and forms on the learned potential PET-MAD (192 atoms): 77 s on 16 vCPUs (AMD EPYC).", "r²SCAN runs of the wide cell without a guest, in the DFT code (192 atoms): 149 s on 16 vCPUs (AMD EPYC).", "r²SCAN runs of the wide cell without a guest, in the DFT code (192 atoms): 569 s on 32 vCPUs (AMD EPYC).", "r²SCAN relaxation and single point of a guest at one site, in the DFT code, 5 runs (192 atoms): 2,644 to 4,310 s each on 32 vCPUs (AMD EPYC, Intel Xeon).", "PBEsol search for the perfect crystal's volume, in the DFT code (1 atoms): 5 s on 8 vCPUs (AMD EPYC).", "PBEsol single points on r²SCAN's structures, in the DFT code, 3 runs (192 atoms): 1,329 to 1,793 s each on 16 vCPUs (AMD EPYC, Intel Xeon).", "RPBE search for the perfect crystal's volume, in the DFT code (1 atoms): 4 s on 8 vCPUs (AMD EPYC).", "RPBE single points on r²SCAN's structures, in the DFT code, 3 runs (192 atoms): 1,017 to 1,986 s each on 16 vCPUs (AMD EPYC, Intel Xeon)."]}